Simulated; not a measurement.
{"formula": "Mg2CdZn2S5", "space_group": "I-4m2", "property": "refractive index and optical absorption", "method": {"name": "r²SCAN by independent particles, moved to HSE06's gap, without excitons, local fields, phonons or spin–orbit coupling", "program": "dft", "known_error": "In our tests on 54 crystals with direct gaps over 1.2 eV, it missed the refractive index measured below the gap by 3% on average, while Abbe numbers were about a quarter too high, and absorption near the edge was often only half the measured."}, "notes": ["The onsets share the error of HSE06's gap. In our tests on 150 semiconductors to which it gave 1 to 4 eV, HSE06 missed the measured gap by 0.3 eV on average, and was up to about 1 eV too narrow in ionic ones.", "The remaining notes are on the crystal's structure and ground state.", "The gap in r²SCAN is typically 20 to 30% too narrow, by our tests."], "values": {"refractive_index_at_long_wavelengths": 2.15, "electronic_permittivity": 4.64, "refractive_index_at_589_nm": 2.24, "birefringence_at_long_wavelengths": 0.001, "birefringence_at_589_nm": 0.002, "abbe_number": 19, "onset_of_direct_absorption_at_1_per_μm_eV": 3.41, "onset_above_band_gap_eV": 0.03, "onset_of_direct_absorption_at_10_per_μm_eV": 4.54, "direct_absorption_at_589_nm_per_μm": 0, "efficiency_of_an_ideal_solar_cell_0.5_μm_thick_by_direct_absorption_percent": 1.6}, "structure": {"cell": {"a": 3.944, "c": 28.142}, "sites": [["Mg", "4e", 0, 0, 0.393], ["Cd", "2a", 0, 0, 0], ["Zn", "4e", 0, 0, 0.2041], ["S", "2c", 0, 0.5, 0.25], ["S", "4f", 0, 0.5, 0.0562], ["S", "4f", 0, 0.5, 0.6581]], "relaxed_in": "r²SCAN", "starting_structure": "a calculated one, made by putting other elements into a structure from the Materials Project or the Crystallography Open Database and relaxing it with the learned potential PET-OMat"}, "ground_state": {"method": "r²SCAN", "program": "dft", "energy_above_hull_meV_per_atom": 26, "magnetic_order": "none"}, "notes_on_the_results": {"notes": ["Every transition is moved up by 0.57 eV, which makes the least direct gap 3.38 eV, as in HSE06. That is also its band gap.", "The transition across r²SCAN's least direct gap, at Γ, is allowed: its Kane energy 2|p|²/m is 6.2 eV, as a mean over polarisations (9.3 across c and 0.00 along c). That is summed over the 2 transitions within about 0.03 eV of the lowest. Another strong transition lies only 0.04 eV higher, and isn't counted.", "The polarisations' onsets lie close together: their spread, from where one reaches 1 per μm to where all do, is 0.04 eV.", "Up to 10 eV, the mean ε₂, smoothed, has peaks of 9.6 at 6.7 eV and 8.1 at 8.9 eV."]}, "run_times": {"this_property": ["HSE06 single point (10 atoms, 49 k-points): 17 s on 16 vCPUs (AMD EPYC).", "r²SCAN single point with independent-particle optics, 2 runs (10 atoms, 81 k-points): 9 s (1 k-point for the optics, 20 empty bands) and 48 s (42 empty bands) on 4 vCPUs (AMD EPYC).", "Together these used 8.3 vCPU-minutes."]}}